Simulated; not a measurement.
{"formula": "La3Rh3Te4", "space_group": "I-43d", "property": "optical response and colour of a metal", "method": {"name": "r²SCAN", "program": "dft", "known_error": "In our tests on 21 metals, its reflectance near 633 nm missed the measured one by 4 percentage points in the median, but by 19 to 28 in copper, TiN and AuAl₂, and in an earlier test by 38 in VN."}, "notes": ["The spectrum is that of independent particles, without local fields or spin–orbit coupling. The free electrons' damping isn't calculated, but taken as 0.1 eV. The transitions between bands are smeared by 0.1 eV, and their lifetimes, which would smooth peaks and dips, are left out.", "A reflectance is a flat surface's at normal incidence, and the colour is that of its mirror reflection in daylight. They and ε are means over polarisations. The film is free-standing and has that mean ε, and the sunlight is AM1.5G. The sphere is far smaller than the wavelength, and a value for a range is a mean over photon energy. The dip is the lowest clear local minimum from 390 to 750 nm, and its place is only rough.", "r²SCAN misplaces the f levels of La, so the transitions from or to them are unreliable.", "The lowest plasmon is taken as the first energy at which ε₁ rises through zero with an ε₂ under 2, or under 5 if that zero is sharp. The strongest peak of energy loss can lie far higher."], "caution": "The crystal's structure or ground state is in some doubt; see the notes after the results.", "values": {"unscreened_plasma_energy_of_free_electrons_eV": 1.16, "lowest_plasmon_eV": 0.95, "interband_onset_eV": null, "width_of_clear_window_above_plasmon_eV": 0.0, "reflectance_percent": {"450 nm": 35, "550 nm": 34, "633 nm": 45, "650 nm": 44}, "permittivity_at_633_nm": {"ε1": 15, "ε2": 15}, "dip_in_reflectance": {"wavelength_nm": 540, "reflectance_percent": 34}, "interband_ε2": {"0.5 eV": 25, "0.75 eV": 11, "1 eV": 1.8, "1.25 eV": 6.8, "1.5 eV": 3.9, "2 eV": 16, "3 eV": 11, "5 eV": 9.3}, "colour_CIELAB": {"L*": 68, "a*": 7, "b*": 2, "C*": 7}, "sunlight_absorbed_by_an_opaque_piece_percent": 63, "daylight_through_a_10_nm_film_percent": 37, "absorption_of_a_small_sphere_in_water_um2_per_um3": {"400 to 700 nm": 8.5, "700 to 1350 nm": 4.3}, "mean_interband_ε2_from_800_to_2500_nm": 7.9}, "structure": {"cell": {"a": 9.968}, "sites": [["La", "12a", 0.375, 0, 0.25], ["Rh", "12b", 0.875, 0, 0.25], ["Te", "16c", 0.0781, 0.0781, 0.0781]], "relaxed_in": "r²SCAN", "starting_structure": "a guess, made by putting other elements into another crystal's structure, and relaxing or resizing it with learned potentials"}, "ground_state": {"method": "r²SCAN", "program": "dft", "energy_above_hull_meV_per_atom": 54, "magnetic_order": "none", "kind_of_order_is_decided_in_this_method": false}, "notes_on_the_results": {"notes": ["With the transitions between bands, the lowest plasmon lies at 0.95 eV, where the mean ε₁ rises through zero and ε₂, with the free electrons' part, is 2.9. With such a loss a zero counts only if its width is under a fifth of its energy, and this one's width is 0.10 eV, which depends on the assumed damping.", "Up to 8 eV, the mean ε₂ of the transitions between bands has local peaks of 6.8 at 1.3 eV, 15 at 2.0 eV, 15 at 3.4 eV and 12 at 5.3 eV. It is already over 1 at 0.3 eV, the lowest energy that is looked at, so no onset is given. It is over 1 at the plasmon, so no clear window, in which it would stay under 1, opens there.", "Between 0.5 and 5 eV, a small sphere of it in water absorbs with its most prominent peak at 0.92 eV, where its cross-section for each volume is 21 μm² per μm³ and ε is −1.9 + 4.0i. By 5 eV that cross-section has risen further, to 40. The sphere's plasmon needs ε₁ near −3.5 and a small ε₂.", "The remaining notes are on the crystal's structure and ground state.", "The magnetic order is undecided, since the lowest states are too close to rank with confidence."]}, "run_times": {"this_property": ["r²SCAN single point with independent-particle optics (20 atoms, 5×5×5 k-mesh, 389 bands, k·p interpolation between the k-points): 6.8 min on 4 vCPUs (Intel Xeon)."]}}